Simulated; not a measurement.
{"material": "ErSi on InAlP₂(110)", "family": "semiconductors under one contact", "design": {"semiconductor": "InAlP2", "face": "(110)", "contact": "ErSi"}, "name": "ErSi on InAlP₂(110)", "semiconductor": "InAlP2", "semiconductor_face": "(110)", "contact": "ErSi", "contact_structure": "CrB type", "contact_space_group": "Cmcm", "spin": "none, so any magnetic order is left out", "terminating_element": null, "segregated_element": null, "method": "Periodic cells of alternating semiconductor and contact, each with two interfaces and its own orientation of the contact, which takes the strain. The learned potential PET-MAD chose each cell's endings and arrangement. Our DFT code then relaxed all but the semiconductor's middle in r²SCAN (PAW, 480 eV). A barrier joins r²SCAN's Fermi level to the bulk's HSE06 band edges through the electrostatic potential in that middle, with spin–orbit coupling in the valence edge. It and the interface energy are means of the cell's two interfaces. The interface energy is against the bulk semiconductor and the strained contact, whose strain energy is the learned potential's, at the chemical potentials given, which are in the middle of any range that is left free, and against the pure element for any added atoms. That with no reservoir has each cell at the potentials that favour it least, of those that the two crystals allow with the difference between the two mixed elements held as given. A relaxation has settled once its forces are under 0.12 eV/Å and the next step promises under 0.03 eV, or once they are under 0.35 eV/Å and two steps have gained under 0.03 eV.", "check_against_measurements": {"summary": "The calculated electron barriers were compared with 84 published values, for cleanly laid metals and a few silicides on 16 semiconductors, and their difference between two semiconductors under one contact was 0.42 eV off (root mean square), or 0.38 eV without two partly finished cases. Diamond, SiC, GaN and ZnO were then set aside, as their barriers had been 0.6 to 1.2 eV off in separate checks of changing the contact, and on the other eleven it was 0.30 eV off, against 0.58 eV for predicting none, with barriers that were 0.16 eV too low on average, and nearly 0.4 eV on ZnS, ZnTe and CdTe. The difference between two contacts on one III–V crystal was worse than predicting none, and so was that between two nitrides or other such compounds on Si or Ge. On Ge, counting a later comparison, six of the seven contacts that were calculated under 0.35 eV measure 0.49 to 0.60. The ordered alloys, InAs, GaSb, AlSb, AlP, BP, BAs, BeTe, CdSe, the polar faces of CdS, compound contacts on any of these but Si and Ge, hole barriers, interface energies and the effect of changing the face are unchecked.", "properties": {"electron barrier": {"bar": "missed, with an error in a change of 0.42 eV, against a bar of 0.40 and 1.50 for predicting no change, once two partly finished cases are counted", "least_change_taken_as_resolved": "0.45 eV"}}, "failed": {"a barrier's change between two contacts on one III–V crystal": "an error in a change of 0.22 eV, against a bar of 0.40 and 0.17 for predicting no change", "a barrier's change between two nitrides or other such compounds on Si or Ge": "an error in a change of 0.36 eV, against a bar of 0.40 and 0.26 for predicting no change"}}, "known_limit": "Where our DFT code holds a lanthanide's 4f shell in the core, it uses pslibrary's PAW files with an added f projector. That projector was set by agreement with VASP, so a repeat in VASP isn't wholly independent.", "notes": ["the 4f electrons of Er are held in the core, as for a trivalent atom", "every interface is clean and at 0 K; the search lets the outer 3 to 4 Å of each crystal mix, which for a reactive metal can take up most or all of the contact, as that may be only 11 Å thick", "the search is short and can miss the lowest arrangement, and the barriers have no image lowering or band bending", "the k-mesh is shifted to leave out the zone's centre, so states at a band's very edge aren't sampled; a negative barrier means that the Fermi level lies in the band, and its size is rough", "VASP supplied the band edges' small steps from the k-mesh to the true extrema, and the spin–orbit shift", "the learned potential was given Y in place of Er", "the two mixed elements' chemical potentials differ as the energies of formation of InP and AlP do, or as nearly as the contact allows", "InAlP₂ is an ordered crystal, which stands for the alloy with equal parts"], "caution": "Some of these results are doubtful; see the notes after them.", "electron_barrier_eV": 0.92, "hole_barrier_eV": 1.32, "hse06_band_gap_eV": 2.23, "interface_energy_J_per_m2": -0.41, "interface_energy_with_no_reservoir_J_per_m2": 0.41, "values_are": "means over the cells", "cells_without_a_result": 0, "barrier_standard_error_eV": 0.15, "barrier_standard_error_is": "from the difference between a cell's two interfaces", "chemical_potentials_against_the_elements_eV": {"In": -0.36, "Al": -1.1, "P": -0.36, "Er": -0.9, "Si": -0.9}, "cells": [{"contact_face": "(110)", "contact_strains_percent": [5.7, 1.5], "area_angstrom2": 45.7, "formula": "Al12Er16In12P26Si12", "electron_barrier_eV": 1.01, "hole_barrier_eV": 1.22, "interface_energy_J_per_m2": -0.41, "rough_electron_barriers_at_the_semiconductors_upper_and_lower_faces_from_the_field_in_its_middle_eV": [0.72, 1.31], "k_mesh": [4, 4, 1], "largest_force_eV_per_angstrom": 0.065, "relaxation_settled": true, "thickest_mixed_layer_angstrom": 0.0, "contact_atoms": 28, "contact_atoms_over_3.6_angstrom_from_the_semiconductors": 20, "structure_from_the_learned_potential": {"lattice_angstrom": [[4.012, 5.692, 0.0], [-4.012, 5.692, 0.0], [-0.01, 0.174, 39.036]], "species": ["Si", "Si", "Si", "Si", "Er", "Er", "Er", "Er", "P", "P", "P", "P", "Al", "Al", "In", "In", "P", "P", "Al", "P", "Al", "P", "In", "In", "P", "P", "Al", "P", "Al", "P", "In", "In", "P", "P", "Al", "P", "Al", "P", "In", "In", "P", "P", "Al", "P", "Al", "P", "P", "P", "In", "In", "Al", "Al", "P", "P", "P", "P", "In", "In", "Er", "Er", "Er", "Er", "Si", "Si", "Si", "Si", "Er", "Er", "Er", "Er", "Si", "Si", "Si", "Si", "Er", "Er", "Er", "Er"], "cartesian_positions_angstrom": [[0.003, 8.74, -15.428], [0.003, 3.048, -15.428], [2.012, 7.334, -14.728], [-2.0, 7.334, -14.728], [-2.002, 4.536, -13.776], [2.01, 4.536, -13.776], [0.002, 7.434, -12.409], [0.002, 1.742, -12.409], [0.004, 10.203, -11.954], [0.004, 4.511, -11.954], [-1.998, 7.012, -10.208], [2.013, 7.012, -10.208], [0.007, 5.606, -9.892], [0.007, 11.298, -9.892], [-2.003, 8.466, -8.117], [2.009, 8.466, -8.117], [0.004, 10.019, -7.947], [0.004, 4.327, -7.947], [-4.012, 5.692, -6.018], [-2.006, 6.986, -6.018], [0.0, 5.692, -6.018], [2.006, 6.986, -6.018], [2.006, 2.846, -4.012], [-2.006, 2.846, -4.012], [0.0, 10.09, -4.012], [0.0, 4.398, -4.012], [-4.012, 5.692, -2.006], [-2.006, 6.986, -2.006], [0.0, 5.692, -2.006], [2.006, 6.986, -2.006], [2.006, 2.846, 0.0], [-2.006, 2.846, 0.0], [0.0, 10.09, 0.0], [0.0, 4.398, 0.0], [-4.012, 5.692, 2.006], [-2.006, 6.986, 2.006], [0.0, 5.692, 2.006], [2.006, 6.986, 2.006], [2.006, 2.846, 4.012], [-2.006, 2.846, 4.012], [0.0, 10.09, 4.012], [0.0, 4.398, 4.012], [-4.012, 5.692, 6.018], [-2.006, 6.986, 6.018], [0.0, 5.692, 6.018], [2.006, 6.986, 6.018], [-0.004, 10.082, 8.018], [-0.004, 4.39, 8.018], [-2.01, 8.537, 8.024], [2.001, 8.536, 8.024], [-0.008, 5.665, 10.016], [-0.008, 11.358, 10.016], [-2.014, 6.981, 10.063], [1.998, 6.981, 10.063], [-0.009, 4.429, 12.048], [-0.009, 10.121, 12.048], [-2.01, 8.393, 12.197], [2.002, 8.393, 12.197], [-2.016, 5.69, 13.66], [1.996, 5.69, 13.66], [-0.008, 8.637, 14.735], [-0.008, 2.945, 14.735], [-0.009, 5.848, 15.83], [-0.009, 11.54, 15.83], [1.999, 4.355, 16.379], [-2.013, 4.355, 16.379], [1.998, 7.264, 17.516], [-2.014, 7.264, 17.516], [-0.007, 4.49, 18.604], [-0.007, 10.182, 18.604], [-0.008, 1.687, 19.723], [-0.008, 7.379, 19.723], [-2.012, 5.915, 20.306], [2.0, 5.915, 20.306], [-2.013, 3.116, 21.415], [1.998, 3.116, 21.415], [-0.007, 6.05, 22.509], [-0.007, 0.358, 22.509]]}, "structure_relaxed_in_r2scan": {"lattice_angstrom": [[4.012, 5.692, 0.0], [-4.012, 5.692, 0.0], [-0.014, 0.214, 38.776]], "species": ["Si", "Si", "Si", "Si", "Er", "Er", "Er", "Er", "P", "P", "P", "P", "Al", "Al", "In", "In", "P", "P", "Al", "P", "Al", "P", "In", "In", "P", "P", "Al", "P", "Al", "P", "In", "In", "P", "P", "Al", "P", "Al", "P", "In", "In", "P", "P", "Al", "P", "Al", "P", "P", "P", "In", "In", "Al", "Al", "P", "P", "P", "P", "In", "In", "Er", "Er", "Er", "Er", "Si", "Si", "Si", "Si", "Er", "Er", "Er", "Er", "Si", "Si", "Si", "Si", "Er", "Er", "Er", "Er"], "cartesian_positions_angstrom": [[0.007, 8.736, -15.341], [0.007, 3.044, -15.341], [2.013, 7.322, -14.671], [-1.999, 7.322, -14.671], [-1.998, 4.529, -13.755], [2.014, 4.529, -13.755], [0.007, 7.46, -12.4], [0.007, 1.768, -12.4], [0.008, 10.21, -11.961], [0.008, 4.518, -11.961], [-2.0, 7.007, -10.22], [2.012, 7.007, -10.22], [0.006, 5.608, -9.903], [0.006, 11.3, -9.903], [-2.002, 8.47, -8.13], [2.01, 8.47, -8.13], [0.004, 10.026, -7.949], [0.004, 4.334, -7.949], [-4.012, 5.692, -6.018], [-2.006, 6.986, -6.018], [0.0, 5.692, -6.018], [2.006, 6.986, -6.018], [2.006, 2.846, -4.012], [-2.006, 2.846, -4.012], [0.0, 10.09, -4.012], [0.0, 4.398, -4.012], [-4.012, 5.692, -2.006], [-2.006, 6.986, -2.006], [0.0, 5.692, -2.006], [2.006, 6.986, -2.006], [2.006, 2.846, 0.0], [-2.006, 2.846, 0.0], [0.0, 10.09, 0.0], [0.0, 4.398, 0.0], [-4.012, 5.692, 2.006], [-2.006, 6.986, 2.006], [0.0, 5.692, 2.006], [2.006, 6.986, 2.006], [2.006, 2.846, 4.012], [-2.006, 2.846, 4.012], [0.0, 10.09, 4.012], [0.0, 4.398, 4.012], [-4.012, 5.692, 6.018], [-2.006, 6.986, 6.018], [0.0, 5.692, 6.018], [2.006, 6.986, 6.018], [-0.002, 10.084, 8.031], [-0.002, 4.392, 8.031], [-2.008, 8.528, 8.04], [2.003, 8.528, 8.04], [-0.004, 5.67, 10.055], [-0.004, 11.362, 10.055], [-2.01, 6.98, 10.07], [2.002, 6.98, 10.07], [-0.005, 4.464, 12.123], [-0.005, 10.156, 12.123], [-2.012, 8.37, 12.232], [2.0, 8.37, 12.232], [-2.011, 5.699, 13.701], [2.001, 5.699, 13.701], [-0.006, 8.656, 14.756], [-0.006, 2.964, 14.756], [-0.005, 5.839, 15.81], [-0.005, 11.531, 15.81], [1.999, 4.349, 16.363], [-2.013, 4.349, 16.363], [2.001, 7.255, 17.461], [-2.011, 7.255, 17.461], [-0.006, 4.517, 18.55], [-0.006, 10.209, 18.55], [-0.005, 1.71, 19.629], [-0.005, 7.402, 19.629], [-2.013, 5.911, 20.217], [1.999, 5.911, 20.217], [-2.012, 3.109, 21.294], [2.0, 3.109, 21.294], [-0.006, 6.071, 22.372], [-0.006, 0.379, 22.372]]}}, {"contact_face": "(010)", "contact_strains_percent": [0.0, -4.9], "area_angstrom2": 91.3, "formula": "Al24Er34In26P53Si24", "electron_barrier_eV": 0.82, "hole_barrier_eV": 1.42, "interface_energy_J_per_m2": -0.42, "rough_electron_barriers_at_the_semiconductors_upper_and_lower_faces_from_the_field_in_its_middle_eV": [0.74, 0.89], "k_mesh": [4, 2, 1], "largest_force_eV_per_angstrom": 0.061, "relaxation_settled": true, "thickest_mixed_layer_angstrom": 2.5, "contact_atoms": 58, "contact_atoms_over_3.6_angstrom_from_the_semiconductors": 34, "structure_from_the_learned_potential": {"lattice_angstrom": [[8.024, 0.0, 0.0], [0.0, 11.384, 0.0], [-1.99, 3.552, 39.77]], "species": ["Si", "Si", "Si", "Si", "Si", "Si", "Er", "Er", "Er", "Er", "Er", "Er", "P", "In", "Er", "Er", "P", "Er", "In", "In", "P", "P", "Er", "In", "P", "P", "Al", "P", "Al", "Al", "Al", "P", "P", "In", "In", "In", "P", "P", "In", "P", "Al", "P", "Al", "P", "Al", "P", "Al", "P", "In", "In", "In", "In", "P", "P", "P", "P", "Al", "P", "Al", "P", "Al", "P", "Al", "P", "In", "In", "In", "In", "P", "P", "P", "P", "Al", "P", "Al", "P", "Al", "P", "Al", "P", "In", "In", "In", "In", "P", "P", "P", "P", "Al", "P", "Al", "P", "Al", "P", "Al", "P", "P", "P", "In", "In", "In", "In", "P", "P", "Al", "Al", "P", "P", "P", "Al", "P", "Al", "In", "In", "P", "Er", "Er", "Er", "Er", "P", "P", "P", "P", "Er", "Er", "Er", "Er", "Er", "Er", "Er", "Er", "Si", "Si", "Si", "Si", "Si", "Si", "Si", "Si", "Si", "Si", "Si", "Si", "Er", "Er", "Er", "Er", "Er", "Er", "Er", "Er", "Er", "Er", "Er", "Er", "Si", "Si", "Si", "Si", "Si", "Si"], "cartesian_positions_angstrom": [[1.978, 8.376, -16.812], [5.99, 4.593, -16.466], [1.987, 4.594, -16.508], [5.989, 8.352, -16.178], [5.97, 0.796, -16.121], [1.989, 0.778, -16.218], [8.039, 2.748, -15.553], [3.91, 6.49, -15.601], [0.056, 6.473, -15.568], [3.932, 2.77, -15.422], [8.052, 10.193, -15.394], [3.915, 10.203, -15.36], [1.964, 8.262, -14.672], [6.028, 4.622, -13.757], [6.013, 0.883, -12.969], [1.923, 0.769, -12.896], [0.047, 2.698, -12.86], [5.949, 8.18, -12.698], [3.496, 5.678, -12.633], [0.533, 5.208, -12.466], [7.897, 10.25, -12.328], [4.056, 10.251, -12.306], [1.979, 8.472, -12.099], [3.904, 3.016, -11.725], [5.877, 1.408, -10.18], [2.044, 1.304, -10.148], [7.94, 0.093, -10.149], [6.056, 7.034, -10.14], [4.009, 11.314, -10.046], [4.081, 5.694, -9.876], [0.055, 5.788, -9.878], [2.09, 7.015, -9.828], [7.994, 10.168, -8.099], [2.004, 2.811, -8.066], [6.039, 8.514, -8.076], [6.028, 2.808, -8.045], [4.048, 10.082, -8.009], [8.024, 4.353, -7.999], [1.997, 8.636, -7.946], [4.029, 4.332, -7.958], [0.0, 0.0, -6.018], [6.018, 6.986, -6.018], [0.0, 5.692, -6.018], [6.018, 1.294, -6.018], [4.012, 0.0, -6.018], [2.006, 6.986, -6.018], [4.012, 5.692, -6.018], [2.006, 1.294, -6.018], [6.018, 8.538, -4.012], [6.018, 2.846, -4.012], [2.006, 8.538, -4.012], [2.006, 2.846, -4.012], [0.0, 10.09, -4.012], [0.0, 4.398, -4.012], [4.012, 10.09, -4.012], [4.012, 4.398, -4.012], [0.0, 0.0, -2.006], [6.018, 6.986, -2.006], [0.0, 5.692, -2.006], [6.018, 1.294, -2.006], [4.012, 0.0, -2.006], [2.006, 6.986, -2.006], [4.012, 5.692, -2.006], [2.006, 1.294, -2.006], [6.018, 8.538, 0.0], [6.018, 2.846, 0.0], [2.006, 8.538, 0.0], [2.006, 2.846, 0.0], [0.0, 10.09, 0.0], [0.0, 4.398, 0.0], [4.012, 10.09, 0.0], [4.012, 4.398, 0.0], [0.0, 0.0, 2.006], [6.018, 6.986, 2.006], [0.0, 5.692, 2.006], [6.018, 1.294, 2.006], [4.012, 0.0, 2.006], [2.006, 6.986, 2.006], [4.012, 5.692, 2.006], [2.006, 1.294, 2.006], [6.018, 8.538, 4.012], [6.018, 2.846, 4.012], [2.006, 8.538, 4.012], [2.006, 2.846, 4.012], [0.0, 10.09, 4.012], [0.0, 4.398, 4.012], [4.012, 10.09, 4.012], [4.012, 4.398, 4.012], [0.0, 0.0, 6.018], [6.018, 6.986, 6.018], [0.0, 5.692, 6.018], [6.018, 1.294, 6.018], [4.012, 0.0, 6.018], [2.006, 6.986, 6.018], [4.012, 5.692, 6.018], [2.006, 1.294, 6.018], [8.02, 10.045, 7.89], [8.018, 4.318, 7.99], [2.059, 8.555, 7.993], [5.954, 8.556, 7.993], [2.035, 2.834, 8.048], [5.976, 2.831, 8.05], [4.007, 4.455, 8.073], [4.006, 10.158, 8.2], [8.024, 0.028, 9.838], [8.014, 5.47, 10.056], [1.865, 6.98, 10.057], [6.137, 6.98, 10.058], [1.923, 1.387, 10.122], [4.002, 5.697, 10.154], [6.098, 1.382, 10.124], [4.008, 0.292, 10.235], [8.02, 8.806, 10.847], [4.001, 4.29, 12.409], [8.011, 4.387, 12.398], [1.873, 2.299, 12.785], [6.13, 2.3, 12.788], [1.954, 6.362, 12.811], [6.048, 6.362, 12.808], [4.001, 0.447, 12.845], [4.001, 8.146, 13.096], [8.012, 0.426, 13.12], [8.011, 8.14, 13.31], [5.969, 10.011, 13.427], [2.031, 10.011, 13.423], [8.015, 4.372, 15.549], [4.005, 4.362, 15.554], [4.003, 0.597, 15.694], [4.004, 8.094, 15.804], [8.016, 0.577, 15.799], [8.016, 8.122, 15.913], [5.985, 10.048, 16.48], [2.019, 10.048, 16.48], [6.009, 2.489, 16.46], [1.994, 2.488, 16.46], [1.993, 6.208, 16.521], [6.012, 6.208, 16.524], [5.993, 0.574, 18.03], [2.012, 0.572, 18.03], [6.012, 4.335, 18.013], [1.993, 4.335, 18.01], [5.997, 8.132, 18.09], [2.008, 8.133, 18.088], [4.001, 2.473, 18.814], [8.014, 2.462, 18.824], [4.001, 6.208, 18.838], [8.016, 6.213, 18.843], [4.003, 10.051, 18.834], [8.014, 10.057, 18.81], [5.948, 0.588, 21.071], [2.052, 0.586, 21.071], [5.97, 4.342, 21.144], [2.029, 4.339, 21.146], [5.976, 8.099, 21.085], [2.027, 8.105, 21.087], [3.995, 2.464, 22.072], [8.013, 2.546, 21.827], [3.984, 6.19, 21.958], [8.027, 6.203, 21.874], [4.004, 10.07, 21.889], [8.01, 9.981, 21.701]]}, "structure_relaxed_in_r2scan": {"lattice_angstrom": [[8.024, 0.0, 0.0], [0.0, 11.384, 0.0], [-1.911, 3.645, 39.375]], "species": ["Si", "Si", "Si", "Si", "Si", "Si", "Er", "Er", "Er", "Er", "Er", "Er", "P", "In", "Er", "Er", "P", "Er", "In", "In", "P", "P", "Er", "In", "P", "P", "Al", "P", "Al", "Al", "Al", "P", "P", "In", "In", "In", "P", "P", "In", "P", "Al", "P", "Al", "P", "Al", "P", "Al", "P", "In", "In", "In", "In", "P", "P", "P", "P", "Al", "P", "Al", "P", "Al", "P", "Al", "P", "In", "In", "In", "In", "P", "P", "P", "P", "Al", "P", "Al", "P", "Al", "P", "Al", "P", "In", "In", "In", "In", "P", "P", "P", "P", "Al", "P", "Al", "P", "Al", "P", "Al", "P", "P", "P", "In", "In", "In", "In", "P", "P", "Al", "Al", "P", "P", "P", "Al", "P", "Al", "In", "In", "P", "Er", "Er", "Er", "Er", "P", "P", "P", "P", "Er", "Er", "Er", "Er", "Er", "Er", "Er", "Er", "Si", "Si", "Si", "Si", "Si", "Si", "Si", "Si", "Si", "Si", "Si", "Si", "Er", "Er", "Er", "Er", "Er", "Er", "Er", "Er", "Er", "Er", "Er", "Er", "Si", "Si", "Si", "Si", "Si", "Si"], "cartesian_positions_angstrom": [[1.896, 8.319, -16.628], [5.911, 4.567, -16.289], [1.921, 4.554, -16.302], [5.919, 8.326, -15.997], [5.898, 0.73, -15.958], [1.927, 0.769, -15.959], [7.948, 2.73, -15.4], [3.824, 6.478, -15.473], [-0.015, 6.44, -15.458], [3.893, 2.747, -15.3], [8.015, 10.126, -15.32], [3.819, 10.128, -15.284], [1.868, 8.21, -14.492], [5.947, 4.722, -13.641], [6.016, 0.74, -12.916], [1.885, 0.659, -12.878], [-0.004, 2.467, -12.76], [5.89, 8.198, -12.713], [3.443, 5.645, -12.554], [0.564, 4.934, -12.438], [7.886, 10.168, -12.262], [4.024, 10.207, -12.242], [1.998, 8.46, -11.968], [3.919, 2.935, -11.862], [5.847, 1.386, -10.182], [2.074, 1.312, -10.163], [7.944, 0.122, -10.177], [6.062, 7.037, -10.158], [3.996, 11.307, -10.0], [4.085, 5.713, -9.86], [0.027, 5.717, -9.909], [2.05, 6.947, -9.782], [7.986, 10.193, -8.114], [2.004, 2.808, -8.075], [6.055, 8.51, -8.088], [6.021, 2.792, -8.054], [4.043, 10.058, -7.991], [8.011, 4.335, -7.986], [1.97, 8.639, -7.947], [4.032, 4.328, -7.958], [0.0, 0.0, -6.018], [6.018, 6.986, -6.018], [0.0, 5.692, -6.018], [6.018, 1.294, -6.018], [4.012, 0.0, -6.018], [2.006, 6.986, -6.018], [4.012, 5.692, -6.018], [2.006, 1.294, -6.018], [6.018, 8.538, -4.012], [6.018, 2.846, -4.012], [2.006, 8.538, -4.012], [2.006, 2.846, -4.012], [0.0, 10.09, -4.012], [0.0, 4.398, -4.012], [4.012, 10.09, -4.012], [4.012, 4.398, -4.012], [0.0, 0.0, -2.006], [6.018, 6.986, -2.006], [0.0, 5.692, -2.006], [6.018, 1.294, -2.006], [4.012, 0.0, -2.006], [2.006, 6.986, -2.006], [4.012, 5.692, -2.006], [2.006, 1.294, -2.006], [6.018, 8.538, 0.0], [6.018, 2.846, 0.0], [2.006, 8.538, 0.0], [2.006, 2.846, 0.0], [0.0, 10.09, 0.0], [0.0, 4.398, 0.0], [4.012, 10.09, 0.0], [4.012, 4.398, 0.0], [0.0, 0.0, 2.006], [6.018, 6.986, 2.006], [0.0, 5.692, 2.006], [6.018, 1.294, 2.006], [4.012, 0.0, 2.006], [2.006, 6.986, 2.006], [4.012, 5.692, 2.006], [2.006, 1.294, 2.006], [6.018, 8.538, 4.012], [6.018, 2.846, 4.012], [2.006, 8.538, 4.012], [2.006, 2.846, 4.012], [0.0, 10.09, 4.012], [0.0, 4.398, 4.012], [4.012, 10.09, 4.012], [4.012, 4.398, 4.012], [0.0, 0.0, 6.018], [6.018, 6.986, 6.018], [0.0, 5.692, 6.018], [6.018, 1.294, 6.018], [4.012, 0.0, 6.018], [2.006, 6.986, 6.018], [4.012, 5.692, 6.018], [2.006, 1.294, 6.018], [8.023, 10.031, 7.877], [8.022, 4.34, 8.003], [2.055, 8.535, 8.012], [5.968, 8.536, 8.012], [2.034, 2.846, 8.034], [5.988, 2.846, 8.034], [4.011, 4.459, 8.09], [4.011, 10.142, 8.191], [8.023, -0.015, 9.842], [8.022, 5.493, 10.076], [1.883, 6.972, 10.088], [6.138, 6.973, 10.087], [1.922, 1.349, 10.066], [4.011, 5.672, 10.204], [6.1, 1.348, 10.066], [4.01, 0.288, 10.195], [8.024, 8.82, 10.865], [4.009, 4.376, 12.618], [8.022, 4.454, 12.406], [1.889, 2.357, 12.616], [6.129, 2.358, 12.615], [1.97, 6.451, 12.84], [6.048, 6.45, 12.837], [4.009, 0.496, 12.793], [4.009, 8.27, 13.056], [8.02, 0.544, 13.103], [8.02, 8.213, 13.303], [5.985, 10.092, 13.398], [2.032, 10.092, 13.4], [8.019, 4.402, 15.558], [4.006, 4.401, 15.613], [4.006, 0.68, 15.634], [4.007, 8.122, 15.741], [8.02, 0.647, 15.759], [8.021, 8.171, 15.881], [5.984, 10.104, 16.348], [2.031, 10.104, 16.347], [6.008, 2.53, 16.4], [2.006, 2.532, 16.4], [1.993, 6.26, 16.416], [6.022, 6.263, 16.417], [5.993, 0.624, 17.967], [2.02, 0.624, 17.966], [6.022, 4.391, 17.95], [1.993, 4.391, 17.954], [6.004, 8.175, 18.023], [2.012, 8.173, 18.022], [4.008, 2.531, 18.709], [8.018, 2.519, 18.679], [4.006, 6.26, 18.694], [8.021, 6.254, 18.706], [4.009, 10.102, 18.651], [8.018, 10.106, 18.62], [5.952, 0.623, 20.899], [2.058, 0.627, 20.902], [5.994, 4.397, 21.018], [2.021, 4.388, 21.008], [5.997, 8.151, 20.926], [2.019, 8.161, 20.918], [4.003, 2.507, 21.784], [8.022, 2.582, 21.605], [3.991, 6.253, 21.718], [8.037, 6.267, 21.644], [4.005, 10.11, 21.638], [8.018, 10.029, 21.448]]}}], "notes_on_the_results": {"notes": ["in cell 1 the two interfaces together are rich in the semiconductor's anions, as the search could choose among a face's endings and add atoms; a real contact with fewer to draw on could have another barrier", "in 1 of its 2 cells the two crystals have mixed, so the interface isn't abrupt: the barrier there is that of the mixed layer found, and not of the contact's own crystal and face, and the interface energy includes the heat of that reaction, as far as this thin cell and short search let it go", "the search could add or remove atoms at the chemical potentials given, as if from a reservoir, and the interface energy includes what that gained; had the two crystals been their only source, with pure elements left over or the alloy's proportions shifted, the same cells would give 0.41 J/m², or less if those elements reacted in turn"]}, "run_times": ["structure search with the learned potential PET-MAD, 9 runs (78 to 166 atoms): 394 to 1,276 s each on 16 vCPUs (AMD EPYC, Intel Xeon).", "r²SCAN relaxation in our DFT code, 2 runs (78 to 161 atoms): 52 to 527 s each on 16 vCPUs (Intel Xeon).", "r²SCAN single point in our DFT code (78 atoms): 182 s on 16 vCPUs (Intel Xeon).", "r²SCAN single point in our DFT code (161 atoms): 133 s on 16 vCPUs (AMD EPYC)."]}